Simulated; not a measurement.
{"formula": "BaNp2S4", "space_group": "Cmcm", "property": "Mössbauer parameters", "of": {"nucleus": "237Np"}, "method": {"name": "r²SCAN+rVV10", "program": "dft", "known_error": "In our tests its isomer shifts missed 6 measured ones by 6 mm/s on average, of a range of 92."}, "notes": ["The parameters are for atoms at rest. They are calculated with harder PAW data than usual. Velocities are for the γ ray of 59.54 keV. The coupling is eQVzz, for the ground level's tabulated quadrupole moment Q of +3886 mb (Stone, IAEA, INDC(NDS)-0833, 2021).", "The isomer shift is against NpAl₂, from the density at the nucleus by a straight line that is fitted to the measured shifts of 6 sites. So few sites, of which only one is in a metal, make the known error itself unsure. The one of Np(VI) was missed by 16 mm/s when it was left out of the fit. We haven't compared this nucleus's calculated couplings with measured ones.", "Spin–orbit coupling is left out, which can move the gradients at and beside Np. In our tests it moved some heavy elements' by next to nothing, and Bi's in Bi₂Se₃ by over half.", "The gradients are those of the magnetic state, whose order, uneven filling of the orbitals or slight distortion can give a site a gradient or an asymmetry that the structure's symmetry forbids.", "The remaining notes are on the crystal's structure and ground state.", "A partly filled 5f shell has several states in r²SCAN, and a calculation can end in one that is up to 0.1 eV per atom above the lowest, with another gap and another ranking of the magnetic orders.", "The ground state's moments on neptunium are the spins alone, without the orbital moments that spin–orbit coupling brings. The real moments on neptunium, and their order, may be quite different, or they may vanish.", "r²SCAN puts the filled 5f levels of neptunium too high and the empty ones too low, which can close a gap, and then makes its magnetic order unreliable.", "r²SCAN+rVV10 can give a metal moments that are too large, or that the real one lacks, and can choose the wrong order."], "caution": "The crystal's structure or ground state is in some doubt; see the notes after the results.", "structure": {"cell": {"a": 4.121, "b": 13.518, "c": 13.643}, "sites": [["Ba", "4c", 0, 0.1122, 0.25], ["Np", "8f", 0, 0.3672, 0.0661], ["S", "4a", 0, 0, 0], ["S", "4c", 0, 0.4442, 0.25], ["S", "8f", 0, 0.2659, 0.6131]], "relaxed_in": "r²SCAN+rVV10", "starting_structure": "a calculated one from the Alexandria database"}, "values": {"sites": {"Np": {"isomer_shift_mm_per_s": 21, "quadrupole_coupling_mm_per_s": null}}}, "ground_state": {"method": "r²SCAN+rVV10", "program": "dft", "energy_above_hull_meV_per_atom": 26, "magnetic_order": "ferromagnetic", "kind_of_order_is_decided_in_this_method": false}, "notes_on_the_results": {"notes": ["At Np the calculation gives a quadrupole coupling eQVzz of −29.53 mm/s, from Vzz = −15.1 towards a neighbouring S and η = 0.50, with Vzz in 10²¹ V/m².", "No quadrupole coupling is given as a value, since the f shell may be partly filled, and this calculation can't be relied on for which of its orbitals are filled.", "No hyperfine field is given, since at Np it usually comes mostly from the 5f electrons' orbital moment, which needs spin–orbit coupling.", "The remaining notes are on the crystal's structure and ground state.", "The magnetic order is undecided, since the lowest states are too close to rank with confidence.", "The ground state's bands, in r²SCAN+rVV10, touch or overlap only slightly, and that functional can close a real gap.", "Spin–orbit coupling takes the ground state's density of states at the Fermi level from 0.07 to 0.15 per eV per atom."]}, "run_times": {"this_property": ["r²SCAN+rVV10 single point with electric field gradients, 2 runs (14 atoms, spin-polarised, 800 eV cutoff): 6.3 min (240 k-points) and 11 min (576 k-points) on 16 vCPUs (Intel Xeon)."]}}